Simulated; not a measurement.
{"subject": "Segregation of Ti in place of Al to the Σ3 (111)[1-10] symmetric tilt boundary of RuAl (CsCl type)", "series": ["Guests in place of Al at the Σ3 (111)[1-10] symmetric tilt boundary of RuAl (CsCl type), in which the guest changes", "Ti in place of Al at the grain boundaries of RuAl (CsCl type), in which the boundary changes"], "method": "Plane-wave PAW r²SCAN, at a cutoff of 450 eV, with no spin–orbit coupling, zero-point energy or entropy. The periodic cell has 112 sites and one guest for every 0.62 nm² of the boundary, 8.4 Å from its images. Its size is fixed, and its second boundary, whose atoms are held, is 12.5 Å away. The learned potential PET-MAD proposed forms at the boundary from 20 starts. r²SCAN relaxed 2 of those forms, mostly the likeliest to be lowest. The perfect crystal, in a cell of 128 sites, was searched likewise. Throughout, the perfect crystal included, the guest replaces one Al atom. It may prefer another sort of site, which isn't compared here. A guest beside a vacancy wasn't tried, and a large one may lie lower there. Relaxations ran to 0.015 eV/Å, looser than the program's default, on 6 k-points with a Gaussian smearing of 0.25 eV. Each energy is a single point on 39 k-points, at a smearing of 0.15 eV, with a search for lower electronic states, extrapolated to no smearing. In those the program solves a few k-points and interpolates to the rest, which isn't its default, and the search's trials take a coarser mesh. The other cells' meshes are about as dense. The other methods are such single points on r²SCAN's lowest structures, scaled to their own volume of RuAl: PBEsol (360 eV, lengths × 0.9975) and RPBE (360 eV, lengths × 1.0131). Neighbours are an element's atoms up to 1.25 times as far as its nearest. A segregation energy is a form's energy less that of the guest's lowest form in the perfect crystal, so a negative one means that the boundary binds it. Whether the guest would dissolve or precipitate isn't tested.", "known_errors": "In our tests on 6 cases in conducting compounds, twice the area moved the lowest segregation energy by 0.03 eV on average (3% of the mean size, and at most 0.05 eV), and the change in the work of separation by 0.02 eV on average (2% of the mean size, and at most 0.03 eV). Harder searches on other potentials found a form over 0.05 eV lower, in the bulk or at the boundary, in 1 of 20 random cases, and on the faces in 1 of 20. The wider cells were of NiAl, RuAl and TiN, the searches were in those, ZrN and TaN, and neither had a silicide or an antisite.", "lab_check": "Too few measurements could be compared to pass or fail our segregation energies in conducting compounds. Against the only one, a loosely measured free energy in NiAl, r²SCAN bound the guest too strongly, by 438% of the measured size.", "clean_boundary": {"method": "r²SCAN", "crystal": "CsCl type", "sigma": 3, "disorientation_deg": 60.0, "energy_J_m2": 1.557, "excess_volume_A": 0.43, "work_of_separation_J_m2": 4.41, "roomiest_hole_radius_A": 2.08, "roomiest_hole_radius_in_the_bulk_A": 1.67, "repeat_in_coincidence_cells": 1, "found_by": "A search of 1,140 trials on interatomic potentials, ranked by the learned PET-MAD, varied the grains' slide, the boundary's number of atoms and its repeat, at the crystal's composition. r²SCAN relaxed the lowest candidates, and this is the lowest of those that ended soundly, or the simplest that ties with it."}, "in_the_perfect_crystal": [{"form": "in place of Al", "r²SCAN": {"site_without_the_guest": {"neighbours": "8 Ru at a mean 2.58 Å and 6 Al at a mean 2.98 Å", "Voronoi_volume_A3": 13.3}, "guest_to_neighbours_A": {"Ru": [2.61, 2.61, 2.61, 2.61, 2.61, 2.61, 2.61, 2.61], "Al": [2.98, 2.98, 2.98, 2.98, 2.98, 2.98]}, "guest_Voronoi_volume_A3": 13.5, "largest_move_of_the_host_A": 0.02, "guest_Bader_charge_e": 1.5, "guest_Hirshfeld_moment_muB": 0.0}, "PBEsol": {"guest_Hirshfeld_moment_muB": 0.0}, "RPBE": {"guest_Hirshfeld_moment_muB": 0.0}}], "at_the_boundary": [{"form": "in place of Al, 2.0 Å from the plane (the tightest site)", "such_places_per_nm2": 12.98, "r²SCAN": {"site_without_the_guest": {"neighbours": "7 Ru at a mean 2.54 Å and 6 Al at a mean 3.08 Å", "Voronoi_volume_A3": 14.4}, "guest_to_neighbours_A": {"Ru": [2.53, 2.54, 2.54, 2.55, 2.6, 2.6, 2.61], "Al": [3.01, 3.01, 3.01, 3.11, 3.11, 3.11]}, "guest_Voronoi_volume_A3": 14.7, "largest_move_of_the_host_A": 0.07, "guest_Bader_charge_e": 1.45, "guest_Hirshfeld_moment_muB": 0.0, "segregation_energy_eV": 0.27}, "PBEsol": {"guest_Hirshfeld_moment_muB": 0.0}, "RPBE": {"guest_Hirshfeld_moment_muB": 0.0}}, {"form": "in place of Al, on the plane (the roomiest site)", "such_places_per_nm2": 6.49, "r²SCAN": {"site_without_the_guest": {"neighbours": "8 Ru at a mean 2.68 Å and 6 Al at a mean 3.12 Å", "Voronoi_volume_A3": 15.8}, "guest_to_neighbours_A": {"Ru": [2.7, 2.7, 2.7, 2.7, 2.7, 2.7, 2.74, 2.74], "Al": [3.1, 3.1, 3.1, 3.1, 3.1, 3.1]}, "guest_Voronoi_volume_A3": 16.1, "largest_move_of_the_host_A": 0.13, "guest_Bader_charge_e": 1.47, "guest_Hirshfeld_moment_muB": 0.0, "segregation_energy_eV": 0.47}}], "lowest_form": {"segregation_energy_eV": {"r²SCAN": 0.27, "PBEsol": 0.25, "RPBE": 0.24}, "agreement": "The methods agree on the sign. In r²SCAN, PBEsol and RPBE the guest prefers the bulk. They span 0.03 eV, or 11% of the largest."}, "cohesion": {"method": "The cell is parted at a weak cut, though not the weakest, by 13 Å of vacuum, with a dipole correction, and relaxed. The change in the work of separation is the guest's energy on the faces less that in its lowest form at the boundary (Rice and Wang's measure), so a positive one strengthens it and a negative one embrittles it. This is ideal brittle parting, with no plasticity, and it matters only as far as the guest gathers there. r²SCAN relaxed 5 of the potential's forms on the faces.", "lab_check": "Too few measurements could be compared to pass or fail our changes to cohesion in conducting compounds. r²SCAN had the right sign for 0 of 2 guests that mechanical tests find to strengthen NiAl's boundaries, or for 2 of 2 with the guest left where the cut finds it. No other compound was checked.", "doubts": ["Some of these results are doubtful; see the notes after them."], "with_the_guest_in_its_lowest_form_on_or_just_under_either_face": {"form": "in place of Al, 2.4 Å beneath the outermost plane of a face that ends in Ru", "r²SCAN": {"site_without_the_guest": {"neighbours": "8 Ru at a mean 2.58 Å and 6 Al at a mean 2.96 Å", "Voronoi_volume_A3": 13.2}, "guest_to_neighbours_A": {"Ru": [2.49, 2.57, 2.58, 2.59, 2.6, 2.62, 2.66, 2.73], "Al": [2.9, 2.92, 2.96, 2.97, 2.97, 3.01]}, "guest_Voronoi_volume_A3": 13.4, "largest_move_of_the_host_A": 0.14, "guest_Bader_charge_e": 1.49, "guest_Hirshfeld_moment_muB": 0.15, "change_in_work_function_eV": 0.02, "segregation_energy_eV": 0.01}, "PBEsol": {"guest_Hirshfeld_moment_muB": 0.03}, "RPBE": {"guest_Hirshfeld_moment_muB": 0.07}, "change_in_work_of_separation_eV_per_guest": {"r²SCAN": -0.25, "PBEsol": -0.36, "RPBE": -0.31}, "at_this_coverage": {"r²SCAN": {"J_m2": -0.06, "percent_of_the_clean_work": -1.5}}, "agreement": "The methods agree on the sign. In r²SCAN, PBEsol and RPBE it lowers the work of this parting, which may not be the easiest. They span 0.11 eV, or 31% of the largest."}, "with_the_guest_left_where_that_cut_finds_it": "That cut misses the guest, which stays 1.6 Å under a face.", "notes_on_the_results": {"doubts": ["In r²SCAN, PBEsol and RPBE, on the faces, the cell without the guest is magnetic, and the guest can change its moments.", "So its faces are metastable, and the value of a guest that disturbs them is unsure by up to about 0.8 eV."]}}, "structure": {"about": "The lowest form at the boundary, relaxed in r²SCAN, in Å, from the guest outwards. The boundary is normal to z.", "cell": [[8.437, 0.0, 0.0], [4.219, 7.307, 0.0], [0.0, 0.0, 24.968]], "atoms": "Ti 0.00 0.00 0.00; Ru 0.00 0.00 -2.53; Ru -2.12 1.22 -0.70; Ru 2.12 1.22 -0.70; Ru 0.00 -2.45 -0.70; Ru -2.14 -1.24 0.83; Ru 0.00 2.47 0.83; Ru 2.14 -1.24 0.83; Al 2.11 -1.22 -1.76; Al -2.11 -1.22 -1.76; Al 0.00 2.44 -1.76; Al 0.00 -2.43 1.94; Al 2.10 1.22 1.94; Al -2.10 1.21 1.94; Al 0.00 0.00 3.92; Ru 2.10 -1.21 3.15; Ru -2.10 -1.21 3.15; Ru 0.00 2.43 3.15; Al 2.12 1.22 -3.40; Al 0.00 -2.44 -3.40; Al -2.12 1.22 -3.40; Al 2.12 3.65 0.01; Al 4.22 0.01 0.01; Ru 0.00 2.43 -4.27; Ru -2.10 -1.22 -4.27; Ru 2.10 -1.22 -4.27; Ru -4.22 -2.44 -0.67; Ru 4.22 0.00 -2.53; Ru -2.11 -3.65 -2.53; Ru 4.22 2.43 0.84; Al 0.00 0.00 -5.18; Al 4.22 2.44 -1.78; Ru 0.00 -2.44 4.58; Ru 2.11 1.22 4.58; Ru -2.12 1.22 4.58; Al -4.22 -2.43 1.99; Al -2.12 -3.65 3.93; Al -4.22 -0.01 3.93; Ru 4.22 2.44 3.17; Al -4.22 -2.44 -3.40; Al 2.11 -1.22 5.73; Al -2.11 -1.22 5.73; Al 0.00 2.44 5.73; Ru 0.00 0.00 6.46; Ru 4.22 2.43 -4.28; Ru 2.11 1.22 -6.03; Ru -2.11 1.22 -6.03; Ru 0.00 -2.44 -6.03; Al 2.11 3.65 -5.16; Al -2.11 3.65 -5.16; Al -4.22 0.00 -5.15; Ru -4.22 -2.43 4.60; Al 0.00 2.43 -6.76; Al 2.11 -1.22 -6.76; Al -2.11 -1.22 -6.76; Al 6.32 3.65 0.01; Al 4.22 2.44 5.74; Ru 2.11 -3.65 6.47; Ru 4.22 0.00 6.47; Ru -2.11 -3.65 6.47; Al 2.11 1.22 7.34; Al 0.00 -2.43 7.34; Al -2.11 1.22 7.34; Ru -6.33 -3.65 -2.53; Ru -4.22 -2.44 -6.02; Ru 0.00 0.00 -7.90; Al -6.32 -3.65 3.93; Al 4.22 2.43 -6.76; Ru 2.11 -1.22 8.22; Ru 0.00 2.43 8.22; Ru -2.11 -1.22 8.22; Al -4.22 -2.43 7.34; Al 2.11 1.22 -8.55; Al -2.11 1.22 -8.55; Al 0.00 -2.44 -8.55; Ru 2.11 3.65 -7.90; Ru -2.11 3.65 -7.90; Ru -4.22 0.00 -7.90; Al 0.00 0.00 9.09; Ru 4.22 2.44 8.22; Ru 0.00 2.43 -9.35; Ru 2.11 -1.22 -9.35; Ru -2.11 -1.22 -9.35; Al -4.22 -2.44 -8.55; Al 2.11 3.65 9.10; Al -4.22 0.00 9.10; Ru 2.11 1.22 9.97; Ru -2.11 1.22 9.97; Ru 0.00 -2.44 9.97; Al 0.00 0.00 -10.51; Ru 4.22 2.43 -9.35; Al 0.00 2.43 10.71; Al 2.11 -1.22 10.71; Al -2.11 -1.22 10.71; Ru -4.22 -2.44 9.97; Al 2.11 3.65 -10.51; Al -2.11 3.65 -10.51; Al 4.22 0.00 -10.51; Al 6.33 3.65 9.10; Al 4.22 2.43 10.71; Ru 0.00 0.00 11.84; Ru 0.00 2.43 -11.67; Ru 2.11 -1.22 -11.67; Ru -2.11 -1.22 -11.67; Ru 2.11 3.65 11.84; Ru -2.11 3.65 11.84; Ru -4.22 0.00 11.84; Ru 4.22 2.43 -11.67; Al 2.11 1.22 -12.47; Al -2.11 1.22 -12.47; Al 0.00 -2.44 -12.47; Al -4.22 -2.44 -12.47"}, "run_times": ["relaxations with the learned potential PET-MAD, which propose the guest's sites, 3 runs (112 to 128 atoms): 53 to 71 s each on 16 vCPUs (AMD EPYC).", "r²SCAN relaxation, 13 runs (112 to 128 atoms): 88 to 3,088 s each on 8 vCPUs (AMD EPYC, Intel Xeon).", "r²SCAN single point, with a search for lower electronic states, in the DFT code (128 atoms): 162 s on 16 vCPUs (AMD EPYC).", "r²SCAN single point, with a search for lower electronic states, in the DFT code, 2 runs (112 to 128 atoms): 29 to 79 s each on one H200.", "PBEsol stresses of the perfect crystal, for its lattice, in the DFT code (2 atoms): 5 s on 16 vCPUs (AMD EPYC).", "PBEsol single point, with a search for lower electronic states, in the DFT code (128 atoms): 149 s on 16 vCPUs (AMD EPYC).", "PBEsol single point, with a search for lower electronic states, in the DFT code, 2 runs (112 to 128 atoms): 17 to 33 s each on one H200.", "RPBE stresses of the perfect crystal, for its lattice, in the DFT code (2 atoms): 5 s on 16 vCPUs (AMD EPYC).", "RPBE single point, with a search for lower electronic states, in the DFT code, 2 runs (112 to 128 atoms): 24 to 56 s each on one H200.", "RPBE single point, with a search for lower electronic states, in the DFT code, 3 runs (112 to 128 atoms): 21 to 65 s each on one H100.", "r²SCAN single point, with a search for lower electronic states, in the DFT code, 3 runs (112 atoms): 670 to 793 s each on 8 vCPUs (AMD EPYC).", "PBEsol single point, with a search for lower electronic states, in the DFT code, 2 runs (112 atoms): 312 to 319 s each on 8 vCPUs (AMD EPYC, Intel Xeon).", "RPBE single point, with a search for lower electronic states, in the DFT code, 2 runs (112 atoms): 345 to 357 s each on 8 vCPUs (AMD EPYC, Intel Xeon).", "r²SCAN single point, with a search for lower electronic states, in the DFT code, 2 runs (112 atoms): 84 to 115 s each on one H100.", "PBEsol single point, with a search for lower electronic states, in the DFT code, 2 runs (112 atoms): 33 to 37 s each on one H100."]}